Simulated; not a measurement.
{"material": "GaN with Mg on 8.33% of the cation sites and Zr on 8.33% of the cation sites, as a (0001) film at +2% biaxial strain", "series": ["GaN with 4 Mg on cation sites and 4 X on cation sites, in a cell of 48 formula units, as a film at +2% strain: the element X changes", "GaN with 4 Mg on cation sites and 4 Zr on cation sites, in a cell of 48 formula units, as a film: the strain changes", "GaN with 4 X on cation sites and 4 Zr on cation sites, in a cell of 48 formula units, as a film at +2% strain: the element X changes", "GaN with n Mg on cation sites and n Zr on cation sites, in a cell of 48 formula units, as a film at +2% strain: the number n changes"], "method": "Plane-wave PAW DFT in our DFT code, with static nuclei, in a neutral periodic cell of 48 formula units, Ga40Mg4Zr4N48. Structures were searched with the learned potential PET-MAD, which also proposed the steps, and relaxed on r²SCAN+rVV10's forces at the k-point (¼, ¼, ¼). Values in r²SCAN, PBEsol and LDA are each relaxed again in that functional, on its own lattice, and HSE06's are single points on the r²SCAN+rVV10 structures. Energies, gaps and charges are taken on four k-points that include Γ, after a search for lower electronic states, which also tries spin in the main method, and in the others if the gap is narrow. A gap is between the last filled and the first empty level there, a defect's included. The smooth cutoff is centred at 570 eV, or 510 eV in HSE06. The film is a bulk cell with no surfaces, whose plane is held at this strain from the same composition's stress-free wurtzite phase (positive is tensile). Its height is free. The cations are in one fixed quasi-random arrangement. Coordinations are Hoppe's effective ones, with their weighted bond lengths. The layered structure is the wurtzite's own cell, relaxed with each column's mean buckling held at zero, so it needn't be a minimum. Two cells' levels are lined up by the mean electrostatic potential at their N atoms. There is no vibrational, surface or interface energy.", "known_errors": ["The checks against measurements give mean differences, for r²SCAN+rVV10 unless another method is named. Our marks were set beforehand. A value's is in brackets, and changes between compositions or stresses have to be within 50% of their size, with 80% going the right way.", "The lattice constant a, against AlScN and GaScN films: 0.8% off on 13 values (mark 1%); the changes are 31% off; 9 of 9 go the right way. This met our marks.", "The ratio c/a, against AlScN, AlBN, GaScN and ZnMgO films: 0.9% off on 20 values (mark 1.5%); the changes are 33% off; 12 of 12 go the right way. This met our marks.", "The HSE06 gap, against AlScN, AlBN, AlYN and ZnMgO films: 12% off on 13 values (mark 10%); the changes are 39% off; 7 of 8 go the right way. This missed our marks.", "The dopant's share past which rock salt is lower than wurtzite, against where it first appears in films: 33% off on 4 values (mark 25%). This missed our marks. It's 49% against 35 to 40% in AlScN, 37% against 58% in ZnMgO, and 19% against 30% in AlCrN.", "Other dopants weren't checked, nor the effects of vacancies or strain.", "VASP's r²SCAN+rVV10 differs by 1% on 7 energies (of 339 meV per formula unit on average).", "In undoped crystals, on 33 energies (of 350 meV per formula unit on average), the differences from the RPA are 3% for r²SCAN+rVV10, 5% for r²SCAN, 9% for PBEsol, 6% for LDA and 4% for HSE06.", "A doped cell's stress-free phases are searched twice, the second time harder. So a lower form may remain.", "Another quasi-random arrangement of the dopants changed 36 energies between phases by 5% on average, and 27 meV per formula unit at most."], "energy_over_the_wurtzite_phase_meV_per_formula_unit": {"layered hexagonal (held flat)": {"r²SCAN+rVV10": 339.2, "r²SCAN": 342.2, "PBEsol": 321.2, "LDA": 334.0, "HSE06": 345.4, "methods_agree_on_the_sign": "yes"}}, "lowest_of_these": {"r²SCAN+rVV10": "wurtzite", "r²SCAN": "wurtzite", "PBEsol": "wurtzite", "LDA": "wurtzite", "HSE06": "wurtzite"}, "changes": {"from": "GaN with Mg on 8.33% of the cation sites and Zr on 8.33% of the cation sites, as a (0001) film at 0% biaxial strain", "the layered hexagonal (held flat) phase's energy over the wurtzite phase's, in meV per formula unit": {"r²SCAN+rVV10": -94.7, "r²SCAN": -88.2, "PBEsol": -90.8, "LDA": -97.2, "HSE06": -89.7, "methods_agree_on_the_sign": "yes"}, "the wurtzite phase's gap, in eV": {"r²SCAN+rVV10": -0.22, "r²SCAN": -0.22, "PBEsol": -0.2, "LDA": -0.21, "HSE06": -0.23, "methods_agree_on_the_sign": "yes"}, "the wurtzite phase's last filled and first empty levels, in eV": {"HSE06": [0.08, -0.15]}}, "phases": {"wurtzite": {"search": "PET-MAD relaxed 17 starts, of which 17 kept this phase, and r²SCAN+rVV10 refined 1.", "r²SCAN+rVV10": {"a_A": 3.297, "c_A": 5.123, "c_over_a": 1.554, "mean_u": 0.387, "least_and_most_buckling_of_a_column_A": [0.39, 0.63], "volume_per_cation_site_A3": 24.11, "by_element": {"Ga": {"coordination": 4.0, "bond_A": 1.968, "bader_charge_e": 1.65}, "Mg": {"coordination": 4.0, "bond_A": 2.086, "bader_charge_e": 1.7}, "Zr": {"coordination": 4.0, "bond_A": 2.077, "bader_charge_e": 2.31}, "N": {"coordination": 3.9, "bond_A": 1.984, "bader_charge_e": -1.71}}, "mean_stress_in_the_plane_GPa": 7.2}, "r²SCAN": {"a_A": 3.304, "c_A": 5.137}, "PBEsol": {"a_A": 3.301, "c_A": 5.131}, "LDA": {"a_A": 3.271, "c_A": 5.085}, "gap_eV": {"r²SCAN+rVV10": 2.07, "r²SCAN": 2.07, "PBEsol": 1.62, "LDA": 1.81, "HSE06": 2.9}}, "layered hexagonal (held flat)": {"r²SCAN+rVV10": {"a_A": 3.297, "c_A": 4.804, "c_over_a": 1.457, "mean_u": 0.5, "least_and_most_buckling_of_a_column_A": [0.0, 0.0], "volume_per_cation_site_A3": 22.61, "by_element": {"Ga": {"coordination": 3.3, "bond_A": 1.904, "bader_charge_e": 1.69}, "Mg": {"coordination": 3.9, "bond_A": 2.043, "bader_charge_e": 1.71}, "Zr": {"coordination": 4.1, "bond_A": 2.062, "bader_charge_e": 2.32}, "N": {"coordination": 3.4, "bond_A": 1.925, "bader_charge_e": -1.75}}, "mean_stress_in_the_plane_GPa": -8.3}, "r²SCAN": {"a_A": 3.304, "c_A": 4.839}, "PBEsol": {"a_A": 3.301, "c_A": 4.811}, "LDA": {"a_A": 3.271, "c_A": 4.763}, "gap_eV": {"r²SCAN+rVV10": 1.88, "r²SCAN": 1.85, "PBEsol": 1.41, "LDA": 1.65, "HSE06": 2.68}, "last_filled_and_first_empty_levels'_shifts_from_the_wurtzite_phase_eV": {"HSE06": [0.5, 0.28]}}}, "r²SCAN+rVV10_structure_of_the_wurtzite_phase": {"cell_A": [[9.89, 0.0, 0.0], [0.0, 11.421, 0.0], [0.0, 0.0, 10.247]], "fractional_positions": {"Ga": "0.9995 0.9991 0.9988; 0.1664 0.2466 0.9984; 0.0020 0.1618 0.2518; 0.1640 0.4080 0.2503; 0.9991 0.9985 0.5028; 0.1647 0.2446 0.5032; 0.9996 0.1661 0.7503; 0.1655 0.4131 0.7504; 0.0055 0.5025 0.9954; 0.1604 0.7555 0.9950; 0.0017 0.6721 0.2548; 0.1626 0.9242 0.2536; 0.9965 0.5003 0.5063; 0.1613 0.7581 0.5055; 0.0008 0.6689 0.7485; 0.1666 0.9197 0.7501; 0.3330 0.9996 0.9994; 0.5014 0.2492 0.9988; 0.3322 0.1674 0.2516; 0.5004 0.4034 0.2520; 0.5016 0.2422 0.5045; 0.3349 0.1619 0.7506; 0.3337 0.4928 0.9999; 0.4994 0.7560 0.9909; 0.5024 0.9289 0.2550; 0.5029 0.7584 0.5079; 0.4975 0.9189 0.7505; 0.8321 0.2451 0.9946; 0.6656 0.1591 0.2522; 0.6687 0.9980 0.5040; 0.8333 0.2454 0.5049; 0.6648 0.1659 0.7513; 0.8345 0.4172 0.7540; 0.6612 0.4983 0.9910; 0.8395 0.7537 0.9949; 0.8347 0.9241 0.2525; 0.6720 0.4988 0.5100; 0.8364 0.7530 0.5055; 0.6695 0.6694 0.7505; 0.8356 0.9179 0.7522", "Mg": "0.3325 0.0018 0.4989; 0.5004 0.4119 0.7491; 0.3312 0.6685 0.7569; 0.6670 0.0002 0.9953", "Zr": "0.3277 0.6709 0.2265; 0.3317 0.4984 0.4943; 0.8368 0.4123 0.2406; 0.6691 0.6725 0.2445", "N": "0.9993 0.0022 0.1906; 0.1630 0.2472 0.1902; 0.9982 0.1648 0.4425; 0.1524 0.4112 0.4407; 0.9991 0.0025 0.6925; 0.1655 0.2479 0.6937; 0.9997 0.1660 0.9414; 0.1666 0.4142 0.9433; 0.0110 0.5069 0.1895; 0.1533 0.7608 0.1893; 0.9989 0.6647 0.4441; 0.1566 0.9156 0.4399; 0.0000 0.4996 0.6959; 0.1588 0.7555 0.6932; 0.0011 0.6657 0.9405; 0.1654 0.9187 0.9432; 0.3315 0.0020 0.1941; 0.5022 0.2437 0.1921; 0.3319 0.1781 0.4386; 0.5138 0.4117 0.4437; 0.3312 0.9989 0.6984; 0.4996 0.2390 0.6907; 0.3330 0.1670 0.9442; 0.4974 0.4160 0.9504; 0.3330 0.4867 0.2036; 0.5014 0.7647 0.1882; 0.3328 0.6772 0.4355; 0.5092 0.9154 0.4421; 0.3235 0.4965 0.6880; 0.5078 0.7527 0.6951; 0.3302 0.6639 0.9715; 0.4912 0.9149 0.9399; 0.6690 0.9994 0.1968; 0.8342 0.2390 0.1900; 0.6696 0.1647 0.4433; 0.8342 0.4151 0.4430; 0.6696 0.9996 0.6953; 0.8340 0.2517 0.6944; 0.6664 0.1753 0.9395; 0.8356 0.4179 0.9514; 0.6577 0.4963 0.1891; 0.8438 0.7565 0.1899; 0.6690 0.6653 0.4455; 0.8345 0.9156 0.4436; 0.6763 0.5045 0.6970; 0.8351 0.7512 0.6941; 0.6680 0.6678 0.9489; 0.8426 0.9131 0.9400"}}, "run_times": ["one phase's search with PET-MAD, and its r²SCAN+rVV10 relaxations in our DFT code, 2 runs (96 atoms): 169 to 223 s each on 8 vCPUs (AMD EPYC).", "one phase's r²SCAN+rVV10 relaxations in our DFT code as a clamped film, with starts and steps from PET-MAD (96 atoms): 274 s on 8 vCPUs (Intel Xeon).", "one route's r²SCAN+rVV10 relaxations and elastic bands in our DFT code, with starts and steps from PET-MAD (96 atoms): 838 s on 8 vCPUs (AMD EPYC 9755).", "r²SCAN+rVV10 single points in our DFT code, with a search for lower electronic states and Bader charges (96 atoms): 606 s on 8 vCPUs (AMD EPYC 9755).", "the phases, bands and saddle relaxed again in r²SCAN, in our DFT code, with steps from PET-MAD (96 atoms): 548 s on 8 vCPUs (AMD EPYC 9755).", "r²SCAN single points in our DFT code, with a search for lower electronic states (96 atoms): 354 s on 8 vCPUs (AMD EPYC 9755).", "the phases, bands and saddle relaxed again in PBEsol, in our DFT code, with steps from PET-MAD (96 atoms): 491 s on 8 vCPUs (AMD EPYC 9755).", "PBEsol single points in our DFT code, with a search for lower electronic states (96 atoms): 99 s on 8 vCPUs (AMD EPYC 9755).", "the phases, bands and saddle relaxed again in LDA, in our DFT code, with steps from PET-MAD (96 atoms): 449 s on 8 vCPUs (AMD EPYC 9755).", "LDA single points in our DFT code, with a search for lower electronic states (96 atoms): 93 s on 8 vCPUs (AMD EPYC 9755).", "HSE06 single points in our DFT code, with a search for lower electronic states (96 atoms): 32 s on one H100."]}